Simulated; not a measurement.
{"film": "amorphous In–Ga–Zn oxide (In:Ga:Zn = 5:1:6)", "defect": "one added H", "method": "Plane-wave PAW DFT in VASP 6.6.1, with the potentials In_d, Ga_d_GW, Zn, O and H, at 450 eV, in a periodic amorphous cell of about 72 metal atoms, made self-consistent at the one k-point (¼, ¼, ¼). Each run begins with a rough one in PBEsol, which in a charged cell gives a BRMIX warning, as it starts from neutral atoms. Every run is a single point at a structure that r²SCAN relaxed in our DFT code, in a cell that a learned potential had quenched. A defect's structure is a minimum from a search about one site. It needn't be the lowest there, nor its charge the stable one. The cell has one defect for about 100 O, and a uniform background cancels any charge. Its O are matched to the perfect film's by the least movement, which also names any vacant site, and a distance from the defect is from the nearest of that site and its H. The O K edge is the absorption of X-rays by one O's 1s electron, in the dipole approximation, as the mean of three polarisations. The cell is made self-consistent, without spin, with a whole 1s electron or half of one taken from that O and from the cell, in the meta-GGA r²SCAN or LAK. With that density held, the empty levels are found at four special k-points. A line's energy is its level, plus the cost in total energy of the whole hole in the same functional, plus one constant for each method, which puts crystalline ZnO's highest peak at 537.6 eV, the median of seven published spectra, which span 1.1 eV. Lines are Gaussians, 1 eV wide at half height, and there are no vibrations or excitations of a second electron. Everything is for 528 to 548 eV. The edge is where the cross-section first reaches 0.25 Mb, the mean energy is weighted by it, and a peak is a maximum that stands out by 3% of the highest. An initial-state shift is the depth of r²SCAN's 1s level with no hole, less the mean in the perfect cell. For that, the levels of the half of the atoms that lie furthest from the defect are aligned with the perfect cell's. The O is the hydroxyl's, or at a vacancy the one within 4 Å whose level the vacancy changes most, up or down. It's compared with the O at the same site of the perfect film. A film's spectrum would be the mean over all its O. The initial-state shifts aren't corrected for the charged defect's periodic images or background. In, Ga and Zn count as bonded to O within 2.65, 2.35 and 2.5 Å, and to H within 2.45, 2.2 and 2.25, and H to O within 1.3.", "film's_making": "The film is modelled by 7 cubic, periodic and stoichiometric cells of 162 atoms, with no surface and no hydrogen of their own. A learned potential cooled each from a melt, at 10 K/ps from 1,900 to 700 K, at no pressure. 1 more of this film's cells was dropped for beginning to crystallise. r²SCAN relaxed the cells to zero pressure, though a cube keeps a shear stress of about 1 GPa, and aged them: it put a vacancy (neutral, and +2) or a proton at each O, or a hydride beside each metal atom, relaxed, undid that and relaxed again, and kept any form that was over 0.04 eV lower with no O–O or metal–metal bond. A wider search can still find lower ones. A sputtered or ALD film isn't made so, and its structure may differ.", "known_errors": "At three sites in r²SCAN with a whole hole, a 3×3×3 mesh in place of the four k-points changed the cross-section by 1% on average, and moved the edge and peaks by at most 0.1 eV, though a faint peak can come or go. No larger cell was tried, and no second code has repeated a spectrum.", "lab_check": "Six measured peaks of crystalline β-Ga₂O₃, In₂O₃ and Mg(OH)₂ were compared with our nearest ones. On the scale that we had fixed beforehand, from the highest peaks of ZnO and MgO, r²SCAN's with a whole hole were 1.0 eV off on average, or 30% of the peaks' spacing, which misses our bar of 15%. That matched different peaks of MgO, so after seeing the spectra we set the scale here on ZnO alone. On it the miss is 0.5 eV (15%) with a whole hole in either functional, which is no fresh test. Half a hole does as well on the oxides, but gives no separate first peak in the hydroxide. The heights weren't checked, and we found no measured spectrum of a film like these or of a defect.", "series": "O K edges: added H atoms in amorphous In–Ga–Zn oxide (In:Ga:Zn = 5:1:6)", "cell": {"name": "cell 3, site 79", "atoms_with_no_defect": "In30 Ga6 Zn36 O90", "side_Å": 12.78, "film's_density_g/cm³": 6.14}, "charge": "+1", "hydrogen_is": "a hydroxyl", "atoms_within_4_Å_of_the_defect_or_described_below,_by_their_numbers_in_this_cell,_xyz_in_Å": "H 162: 0.00 0.00 0.00; O 146: -0.88 0.25 -0.39; O 72: 1.58 -0.58 0.37; Zn 53: -0.40 1.95 -1.52; In 8: -1.51 -2.01 -0.50; O 79: -1.41 -1.49 1.58; In 14: -2.29 0.45 1.39; O 117: 0.34 -2.72 -1.18; In 9: 2.87 -0.16 -1.22; O 156: 0.21 3.16 -0.19; Ga 35: 2.50 -0.14 1.96; Zn 65: -0.28 -1.07 3.20; In 6: 2.00 -2.77 0.64; O 118: 1.24 0.14 3.26; O 109: 2.84 2.01 -1.06; O 83: -1.46 0.66 3.28; O 160: 2.02 -0.55 -3.03; O 134: -2.30 -1.50 -2.47; O 107: -2.16 1.93 -2.38; Zn 71: 0.03 1.91 3.30; In 18: 2.10 3.20 0.73; O 137: -3.09 2.30 0.85; Zn 70: 1.29 -2.32 -2.92", "O": "atom 146", "is": "a hydroxyl's O", "neighbours_(and_how_many_O_each_metal_has)": "Zn at 2.10 Å (4 O), In at 2.28 Å (5 O), In at 2.36 Å (6 O); H at 0.998 Å", "from_the_defect_Å": 1.0, "in_the_perfect_film": "Zn at 1.96 Å (4 O), In at 2.02 Å (4 O), In at 2.12 Å (5 O)", "moved_from_there_Å": 0.4, "initial-state_shift_in_r²SCAN_eV": 0.69, "of_which_the_change_from_the_perfect_film_eV": 1.06, "absorption_in_the_perfect_film": {"cross-section_in_Mb_at_every_0.5_eV_from_528_eV": {"r²SCAN, whole hole": "0.00 0.00 0.00 0.01 0.04 0.12 0.25 0.40 0.66 0.96 1.00 0.81 0.61 0.53 0.51 0.51 0.53 0.54 0.47 0.46 0.54 0.63 0.61 0.50 0.52 0.62 0.63 0.64 0.60 0.48 0.44 0.44 0.43 0.42 0.41 0.42 0.42 0.42 0.41 0.40 0.38", "r²SCAN, half a hole": "0.00 0.00 0.01 0.02 0.07 0.17 0.30 0.44 0.66 0.93 1.06 0.96 0.84 0.70 0.59 0.59 0.66 0.59 0.51 0.56 0.69 0.72 0.61 0.56 0.62 0.68 0.76 0.80 0.69 0.61 0.59 0.55 0.51 0.48 0.47 0.48 0.50 0.50 0.49 0.47 0.43", "LAK, whole hole": "0.00 0.00 0.00 0.01 0.05 0.14 0.27 0.44 0.74 1.00 0.95 0.74 0.56 0.50 0.51 0.51 0.51 0.50 0.45 0.47 0.53 0.62 0.58 0.48 0.51 0.61 0.61 0.60 0.56 0.46 0.43 0.43 0.42 0.41 0.41 0.42 0.41 0.41 0.41 0.39 0.36"}, "peaks_in_eV_(and_Mb)": {"r²SCAN, whole hole": "532.8 (1.02), 536.3 (0.55), 538.7 (0.64), 541.6 (0.64)", "r²SCAN, half a hole": "533.0 (1.06), 536.0 (0.66), 538.3 (0.73), 541.4 (0.81), 546.2 (0.50)", "LAK, whole hole": "532.6 (1.02), 538.6 (0.62), 540.7 (0.62)"}, "edge_eV": {"r²SCAN, whole hole": 531.01, "r²SCAN, half a hole": 530.82, "LAK, whole hole": 530.94}, "mean_energy_eV": {"r²SCAN, whole hole": 538.66, "r²SCAN, half a hole": 538.74, "LAK, whole hole": 538.59}}, "absorption_with_the_defect": {"cross-section_in_Mb_at_every_0.5_eV_from_528_eV": {"r²SCAN, whole hole": "0.00 0.00 0.00 0.00 0.00 0.00 0.00 0.01 0.06 0.16 0.33 0.54 0.74 0.78 0.77 0.74 0.66 0.64 0.71 0.85 1.11 1.27 1.16 0.94 0.79 0.70 0.63 0.63 0.62 0.54 0.45 0.40 0.39 0.40 0.40 0.37 0.35 0.35 0.35 0.38 0.42", "r²SCAN, half a hole": "0.00 0.00 0.00 0.00 0.00 0.00 0.01 0.04 0.11 0.21 0.36 0.56 0.71 0.71 0.77 0.81 0.70 0.57 0.52 0.55 0.62 0.79 1.09 1.25 1.18 1.04 0.98 1.04 0.99 0.81 0.65 0.55 0.53 0.52 0.47 0.44 0.43 0.41 0.43 0.49 0.51", "LAK, whole hole": "0.00 0.00 0.00 0.00 0.00 0.00 0.00 0.01 0.05 0.15 0.32 0.53 0.76 0.83 0.78 0.73 0.66 0.65 0.72 0.85 1.10 1.23 1.10 0.88 0.75 0.67 0.61 0.60 0.60 0.54 0.45 0.41 0.38 0.39 0.39 0.37 0.35 0.35 0.35 0.37 0.41"}, "peaks_in_eV_(and_Mb)": {"r²SCAN, whole hole": "534.4 (0.78), 538.5 (1.27)", "r²SCAN, half a hole": "535.4 (0.81), 539.5 (1.25), 541.6 (1.04)", "LAK, whole hole": "534.4 (0.83), 538.5 (1.23)"}, "edge_eV": {"r²SCAN, whole hole": 532.78, "r²SCAN, half a hole": 532.65, "LAK, whole hole": 532.82}, "mean_energy_eV": {"r²SCAN, whole hole": 539.36, "r²SCAN, half a hole": 539.9, "LAK, whole hole": 539.34}}, "change_from_the_perfect_film_eV": {"edge": {"r²SCAN, whole hole": 1.78, "r²SCAN, half a hole": 1.82, "LAK, whole hole": 1.88}, "mean energy": {"r²SCAN, whole hole": 0.71, "r²SCAN, half a hole": 1.16, "LAK, whole hole": 0.75}}, "run_times": ["r²SCAN ground state, with core levels and field gradients, in VASP, 2 runs (162 to 163 atoms): 586 to 588 s each on 16 vCPUs (AMD EPYC, Intel Xeon).", "r²SCAN single point with a core hole, and its absorption at that density, in VASP, 2 runs (162 to 163 atoms): 1,661 to 1,932 s each on 16 vCPUs (AMD EPYC, Intel Xeon).", "r²SCAN single point with half a core hole, and its absorption at that density, in VASP, 2 runs (162 to 163 atoms): 1,171 to 1,951 s each on 16 vCPUs (Intel Xeon).", "LAK single point with a core hole, and its absorption at that density, in VASP, 2 runs (162 to 163 atoms): 1,462 to 2,925 s each on 16 vCPUs (AMD EPYC).", "LAK ground state, with core levels and field gradients, in VASP, 2 runs (162 to 163 atoms): 673 to 870 s each on 16 vCPUs (AMD EPYC, Intel Xeon)."]}